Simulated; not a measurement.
{"formula": "Rb2Y2SnS6", "space_group": "C2/m", "property": "relaxed structure and formation energy", "method": {"name": "r²SCAN+rVV10", "program": "dft"}, "notes": ["A learned potential took the relaxation's first steps, and DFT finished it. No distortion of lower symmetry was looked for, except any that an order of spins or orbitals brings, so the crystal may be unstable against one.", "The values with spin–orbit coupling rest on a further run, with no atom moved. All the others leave it out.", "The hull is built from a list of measured and predicted phases of these elements, in the same method. Most of those were relaxed by a learned potential and then loosely by DFT, which in a few left the potential's cell as it was.", "In our tests the cohesive energies of 22 transition metals missed by 0.4 eV per atom on average, and a compound carries its elements' errors in proportion.", "A label such as S1 counts that element's sites, in the structure's order.", "Our list of phases has no other structure of this formula, so none was compared.", "The gap in r²SCAN+rVV10 is typically 20 to 30% too narrow, by our tests."], "structure": {"cell": {"a": 6.804, "b": 11.72, "c": 8.138, "beta": 106.76}, "sites": [["Rb", "4g", 0, 0.1712, 0], ["Y", "4h", 0, 0.3329, 0.5], ["Sn", "2c", 0, 0, 0.5], ["S", "4i", 0.2489, 0, 0.3138], ["S", "8j", 0.2242, 0.1582, 0.6886]], "relaxed_in": "r²SCAN+rVV10", "before_relaxation": {"source": "a calculated one from the Alexandria database", "space_group": "C2/m", "cell": {"a": 6.875, "b": 11.836, "c": 8.258, "beta": 106.46}, "sites": [["Rb", "4g", 0, 0.1699, 0], ["Y", "4h", 0, 0.3325, 0.5], ["Sn", "2c", 0, 0, 0.5], ["S", "4i", 0.2506, 0, 0.316], ["S", "8j", 0.2235, 0.1593, 0.6867]]}}, "values": {"formation_energy_eV_per_atom": -1.704, "energy_above_hull_meV_per_atom": 25, "cohesive_energy_eV_per_atom": 4.64, "band_gap_eV": 1.81, "gap_is_direct": false, "least_direct_gap_eV": 2.13, "density_g_per_cm3": 3.53, "volume_Å3_per_atom": 28.24, "magnetic_order": "none", "formation_energy_with_spin_orbit_eV_per_atom": -1.703, "band_gap_with_spin_orbit_eV": 1.79, "least_direct_gap_with_spin_orbit_eV": 2.11, "dimensions_of_bonding": 3, "is_polar": false, "nearest_neighbours_Å": {"Sn–S": 2.58, "Y–S": 2.74, "Rb–S": 3.3}, "neighbours": {"Rb": "6 S (2 at 3.30, 2 at 3.32 and 2 at 3.35 Å)", "Y": "6 S (2 at 2.74 and 4 at 2.75 Å) [YS₆ octahedron, angles 82 to 95°]", "Sn": "6 S (2 at 2.58 and 4 at 2.60 Å) [SnS₆ octahedron]", "S1": "1 Sn at 2.58 Å, 2 Y at 2.75 Å and 2 Rb at 3.30 Å", "S2": "1 Sn at 2.60 Å, 2 Y at 2.74 and 2.75 Å and 2 Rb at 3.32 and 3.35 Å"}, "shortest_distances_of_other_pairs_Å": {"Rb–Rb": 3.87, "Y–Sn": 3.9, "Y–Y": 3.92}, "lowest_mixture_of_other_formulas": [{"formula": "Rb2Y4Sn2S11", "space_group": "P4/ncc", "share_of_atoms": 0.432, "formation_energy_eV_per_atom": -1.723, "structure_is_by_analogy": true}, {"formula": "RbYS2", "space_group": "R-3m", "share_of_atoms": 0.364, "formation_energy_eV_per_atom": -2.182, "structure_is_from": "the Materials Project"}, {"formula": "Rb2Sn2S5", "space_group": "C2/c", "share_of_atoms": 0.204, "formation_energy_eV_per_atom": -0.938, "structure_is_by_analogy": true}], "energy_above_that_mixture_meV_per_atom": 25}, "notes_on_the_results": {"notes": ["Through its 6 S, Y shares edges with 3 Y and 3 Sn. Through its 6 S, Sn shares edges with 6 Y. That count leaves out Rb.", "The formation energy is relative to bcc Rb, hcp Y (ferromagnetic in r²SCAN+rVV10, unlike the real metal; the moments lower that metal by about 40 meV per Y atom), grey Sn and orthorhombic S₈.", "No moments survive from a start with parallel spins.", "The band gap is indirect, from Γ to a point near k = (0.34, 1, −0.19). The least direct gap lies at Γ. Here k is in the reciprocal axes of the conventional cell."], "on_the_method": {"known_error": "On compounds with a large volume per atom in our tests, it missed measured formation enthalpies by 0.06 eV per atom and volumes by 1.7% on average. Its competing phases and elements may have used any of our builds. Put on one zero, their energies agreed within 0.13 meV per atom in nine of ten, but about one magnetic run in fifty ended in another state."}}, "run_times": {"relaxation_and_ground_state": ["The learned potential PET-MAD, first guess at the structure, which DFT may not use (11 atoms): 15 s on 4 vCPUs (AMD EPYC).", "r²SCAN+rVV10 single point, 2 runs (11 atoms): 15 s (3×3×3 k-mesh) and 27 s (30 k-points, spin-polarised) on 4 vCPUs (Intel Xeon).", "r²SCAN+rVV10 single point (11 atoms, 135 k-points): 14 s on 16 vCPUs (Intel Xeon).", "r²SCAN+rVV10 relaxation (11 atoms, 30 k-points, 5 steps): 6 s on 16 vCPUs (AMD EPYC).", "r²SCAN+rVV10 single point with band energies (11 atoms, 30 k-points, bands at 77 k-points): 8 s on 16 vCPUs (Intel Xeon).", "r²SCAN+rVV10 single point with band energies (11 atoms, 30 k-points, bands at 31 k-points): 31 s on 4 vCPUs (Intel Xeon).", "r²SCAN+rVV10+SOC single point with band energies (11 atoms, 3×3×3 k-mesh, bands at 13 k-points): 6 s on 16 vCPUs (Intel Xeon).", "Together these used 15 vCPU-minutes."]}}